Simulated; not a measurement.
{"material": "amorphous Hf₁O₁.₇₁N₀.₁₉ on monolayer MoS₂", "family": "amorphous insulators on monolayer channels", "design": {"channel": "MoS2", "host": "Hf", "guest": null, "share": 0.3, "nitrogen": 0.1}, "what": "band alignment of amorphous Hf₁O₁.₇₁N₀.₁₉ and monolayer MoS₂, as the mean of 16 stacks", "method": "A stack is periodic, with one perfect trigonal prismatic sheet of 12 formula units between the two faces of a film of the insulator. The film was melted and quenched alone by the learned potential PET-MAD, with every mass set to 25 u, and four hydrogens on each face, which extra anions balance (two H₂O in an oxide). Restraints kept it within 21 Å, the anions apart, and each hydrogen on an anion near its face. That potential, with D3's dispersion, laid the sheet on the film and set the stack's height. Then r²SCAN+rVV10 relaxed its atoms for up to about eight steps at Γ, and r²SCAN at one other k-point lined up the sheet and the film's middle by the potentials at their atoms. The insulator's edges are medians over 6 cells of the glass alone, which PET-MAD quenched and r²SCAN relaxed. They are from PBE0 with 1/ε∞ of exact exchange, in one snapshot of PET-MAD's zero-point and 300 K vibrations. The sheet is cut from the 2H crystal, as r²SCAN+rVV10 relaxes that. Its edges are the free sheet's in HSE06, each moved as spin–orbit coupling moves r²SCAN's. The code is our DFT code, but for the crystal, the spin–orbit shifts and the glass's ε∞, which are VASP's. The optical permittivity is from r²SCAN in VASP.", "check_against_measurements": {"summary": "This method failed its check, against 20 barriers for holes by photoemission on MoS₂ and WS₂ of one or more layers. A change of insulator was 1.31 eV off (root mean square), where 0.5 was allowed and predicting no change gives 1.28. The values were 1.0 eV off, and the worst, one each of TiO₂ and ZnO, 2.5 eV. Three changes of channel on silica were 0.95 eV off, against 0.57. Six conduction edges by internal photoemission were from 0.4 eV too low to 1.4 eV too high. These figures are from before hydrogen was tethered to the anions in the melt. The channel's gap, which the barrier for electrons subtracts, is unchecked, as are the density, the permittivity and the bonds.", "properties": {}}, "caveats": ["The barriers rest on the dipoles of the film's faces, which the potential and the assumed amount of hydrogen set, and the standard errors leave that out. The potential feels no long-range field, and nothing keeps a film unpolarised. So a stack's barriers are for the film's middle, between faces whose own can differ by 2 eV. An insulator that is grown on a sheet may meet it quite differently, and its screening of the sheet's gap isn't included.", "A stack has a gap if r²SCAN gives it over 0.3 eV at its one k-point. The others are averaged in, and the mean is unsound if they are the majority.", "By our own rule, a cell is partly crystallised if its cations' strongest Bragg peak is over half a perfect crystal's. Glassy ones have 0.15 to 0.4 of it, and some lie between.", "The hybrid's gaps of these glasses can miss those of real films by about 2 eV either way. Silica's is 9.9 eV against a measured 8.9 (Afanas'ev and Stesmans, 2000).", "The quick quench leaves defects in some films, such as molecules of water, or silicon with under four anions."], "against_photoemission": "This very pair wasn't compared. In the check's HfO₂ on multilayer MoS₂, the barrier for holes is 0.19 eV above the median of 2 series of measurements (whose values span 0.2 eV). Nitrogen moves the valence edge, and this design may miss by another amount.", "percent_of_stacks_with_a_gap": 100.0, "channel_gap_ev": 2.088, "values": {"electron_barrier_ev": 2.334, "hole_barrier_ev": 0.873, "insulator_gap_ev": 5.295, "density_g_cm3": 9.211, "optical_permittivity": 4.431}, "standard_errors_of_sampling": {"electron_barrier_ev": 0.099, "hole_barrier_ev": 0.071, "insulator_gap_ev": 0.096, "density_g_cm3": 0.117, "optical_permittivity": 0.054}, "standard_deviation_between_stacks_ev": 0.258, "with_the_glass_edges_from": {"r2scan": {"electron_barrier_ev": 1.81, "hole_barrier_ev": 0.125}, "hse06": {"electron_barrier_ev": 2.191, "hole_barrier_ev": 0.683}, "dielectric_dependent_pbe0_at_rest": {"electron_barrier_ev": 2.479, "hole_barrier_ev": 0.947}}, "partly_crystallised_but_counted_with_the_rest": {"stacks": "0 of 16", "cells_of_the_glass": "0 of 6"}, "estimate_for_four_sheets": {"how": "No such stack was calculated. Four free sheets' edges are placed by the potentials at their outermost sheet's atoms, in the monolayer's line-up. They are from a 6×6 k-mesh, which can widen the gap by about 0.1 eV.", "electron_barrier_ev": 2.342, "hole_barrier_ev": 1.413, "channel_gap_ev": 1.541}, "definitions": "The barrier for holes is the channel's valence edge less the insulator's, and that for electrons is the insulator's conduction edge less the channel's. By our own rule, the glass's valence edge passes over one filled level for every 20 anions, which in oxides usually puts it 0.2 to 0.7 eV under the highest, and with nitrogen can put it further. Its conduction edge passes over up to as many empty levels that are spread over fewer than ten atoms.", "run_times": ["r²SCAN and HSE06 on the channel in our DFT code, 2 runs (3 to 12 atoms): 8 to 30 s each on 16 vCPUs (AMD EPYC, Intel Xeon).", "melt, quench and vibrations of the glass with PET-MAD, 6 runs (99 atoms): 1,754 to 2,446 s each on 4 vCPUs (AMD EPYC).", "r²SCAN relaxation of the glass in our DFT code, 6 runs (99 atoms): 129 to 827 s each on 16 vCPUs (AMD EPYC, Intel Xeon).", "levels of the glass in our DFT code, once with HSE06 and twice with dielectric-dependent PBE0, 6 runs (99 atoms): 423 to 873 s each on 16 vCPUs (AMD EPYC, Intel Xeon).", "melt and quench of the film with PET-MAD, 16 runs (122 atoms): 1,343 to 2,650 s each on 4 vCPUs (AMD EPYC).", "relaxation of the sheet on the film with PET-MAD and D3, 16 runs (158 atoms): 455 to 1,662 s each on 4 vCPUs (AMD EPYC).", "r²SCAN+rVV10 relaxation of the stack in our DFT code, 16 runs (158 atoms): 114 to 162 s each on 16 vCPUs (AMD EPYC)."]}